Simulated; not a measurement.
{"formula": "Cs2HgIn2Br6", "space_group": "P-1", "property": "electric field gradients and quadrupole couplings", "method": {"name": "r²SCAN+rVV10", "program": "dft", "known_error": "These runs use's own PAW data, which differ from the ground state's."}, "notes": ["The gradients are for atoms at rest. Vzz is the tensor's principal value of largest size. A coupling is the size of eQVzz/h, for the isotope's tabulated quadrupole moment Q (Stone, IAEA, INDC(NDS)-0833, 2021). A site's number counts its element's sites in the structure's order.", "Spin–orbit coupling is left out, which can move the gradients at and beside Hg and In. In our tests it moved some heavy elements' by next to nothing, and Bi's in Bi₂Se₃ by over half.", "We haven't compared a gradient at Hg with measurement, so the known error doesn't cover it.", "The remaining notes are on the crystal's structure and ground state.", "The gap of a halide in r²SCAN+rVV10 is typically 25 to 35% too narrow, by our tests."], "caution": "The crystal's structure or ground state is in some doubt; see the notes after the results.", "structure": {"cell": {"a": 6.686, "b": 6.565, "c": 10.079, "alpha": 77.09, "beta": 70.8, "gamma": 83.44}, "sites": [["Cs", "2i", 0.3421, 0.0925, 0.2222], ["Hg", "1a", 0, 0, 0], ["In", "2i", 0.3181, 0.5317, 0.6141], ["Br", "2i", -0.0643, 0.4153, 0.6956], ["Br", "2i", 0.2264, 0.928, 0.6141], ["Br", "2i", 0.6262, 0.582, 0.1344]], "relaxed_in": "r²SCAN+rVV10", "starting_structure": "a calculated one from the Alexandria database"}, "values": {"sites": {"Cs": {"Vzz_1e21_V_per_m2": 3.4, "asymmetry": 0.23, "isotope": "133Cs", "quadrupole_coupling_size_MHz": 0.282, "highest_NQR_line_MHz": 0.06}, "Hg": {"Vzz_1e21_V_per_m2": -7.33, "asymmetry": 0.72, "Vzz_axis": "at 34° to its shortest bond (to Br)", "isotope": "201Hg", "quadrupole_coupling_size_MHz": 68.6, "highest_NQR_line_MHz": 37.2}, "In": {"Vzz_1e21_V_per_m2": -16.0, "asymmetry": 0.1, "isotope": "115In", "quadrupole_coupling_size_MHz": 298, "highest_NQR_line_MHz": 49.7}, "Br1": {"Vzz_1e21_V_per_m2": 34.2, "asymmetry": 0.11, "isotope": "79Br", "quadrupole_coupling_size_MHz": 255, "highest_NQR_line_MHz": 128}, "Br2": {"Vzz_1e21_V_per_m2": 26.8, "asymmetry": 0.18, "isotope": "79Br", "quadrupole_coupling_size_MHz": 200, "highest_NQR_line_MHz": 101}, "Br3": {"Vzz_1e21_V_per_m2": 27.9, "asymmetry": 0.28, "isotope": "79Br", "quadrupole_coupling_size_MHz": 209, "highest_NQR_line_MHz": 106}}}, "ground_state": {"method": "r²SCAN+rVV10", "program": "dft", "energy_above_hull_meV_per_atom": 79, "magnetic_order": "none"}, "notes_on_the_results": {"notes": ["The remaining notes are on the crystal's structure and ground state.", "The crystal's relaxation moved far from the starting structure."]}, "run_times": {"this_property": ["r²SCAN+rVV10 single point with electric field gradients (11 atoms, 120 k-points): 72 s on 4 vCPUs (Intel Xeon)."]}}